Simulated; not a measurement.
{"formula": "Ba3Hf2S7", "space_group": "I4/mmm", "property": "electronic permittivity and Born charges", "method": {"name": "HSE06 perturbation theory, with the ions held, on the structure from r²SCAN+rVV10", "program": "dft", "known_error": "In our tests of HSE06 on 19 crystals without moments, the electronic permittivity was typically 2% from the measured one, and at worst 35% too low."}, "notes": ["The indices and the reflectance, at normal incidence, hold well below the gap and above the vibrations, and the polarisability is by Clausius and Mossotti's relation. A single permittivity is a mean over directions, and the single index and the reflectance follow from the mean electronic permittivity. The principal indices are listed lowest first, and the birefringence is their spread.", "Tensors have x along a and y in the plane of a and b, and a Born tensor is that of the atom at its site's listed position, with a row for each direction of the field. An element's sites are numbered in the structure's order.", "The structure's stability wasn't tested in HSE06.", "The values leave out spin–orbit coupling."], "caution": "Some of these results are doubtful; see the notes after them.", "values": {"electronic_permittivity": 6.28, "refractive_index": 2.51, "principal_refractive_indices": [2.449, 2.534, 2.534], "birefringence": 0.084, "reflectance_below_the_gap": 0.184, "electronic_polarisability_Å3_per_formula_unit": 47.7, "electronic_permittivity_tensor": [[6.42, 0, 0], [0, 6.42, 0], [0, 0, 6.0]], "born_charges_e": [{"site": "Ba1", "mean": 2.81, "tensor": [[2.97, 0, 0], [0, 2.97, 0], [0, 0, 2.49]]}, {"site": "Ba2", "mean": 2.78, "tensor": [[2.58, 0, 0], [0, 2.58, 0], [0, 0, 3.18]]}, {"site": "Hf", "mean": 6.65, "tensor": [[7.1, 0, 0], [0, 7.1, 0], [0, 0, 5.76]]}, {"site": "S1", "mean": -3.1, "tensor": [[-2.21, 0, 0], [0, -2.21, 0], [0, 0, -4.86]]}, {"site": "S2", "mean": -2.9, "tensor": [[-2.16, 0, 0], [0, -2.16, 0], [0, 0, -4.39]]}, {"site": "S3", "mean": -3.19, "tensor": [[-5.71, 0, 0], [0, -2.19, 0], [0, 0, -1.68]]}]}, "structure": {"cell": {"a": 4.954, "c": 25.551}, "sites": [["Ba", "2a", 0, 0, 0], ["Ba", "4e", 0, 0, 0.1814], ["Hf", "4e", 0, 0, 0.4002], ["S", "2b", 0, 0, 0.5], ["S", "4e", 0, 0, 0.3024], ["S", "8g", 0, 0.5, 0.0958]], "relaxed_in": "r²SCAN+rVV10", "starting_structure": "a calculated one from the Alexandria database"}, "ground_state": {"method": "r²SCAN+rVV10", "program": "dft", "energy_above_hull_meV_per_atom": 5, "magnetic_order": "none"}, "notes_on_the_results": {"notes": ["Those differ slightly, which adds to the error of any difference between the runs, and can by itself fail a check.", "The field's k-mesh was a little too coarse. So HSE06's response is corrected by two thirds of the change that r²SCAN shows from that mesh to a converged one, since HSE06's electronic permittivity changed by about that share in our tests. Uncorrected, the mean electronic permittivity is 6.11.", "Where the gap without exact exchange is narrow or closed, as it is here, HSE06's electronic permittivity can be far off.", "The remaining notes are on the crystal's structure and ground state.", "At its size, the gap in r²SCAN+rVV10 is typically 20 to 40% too narrow, by our tests, and can be under half the real one."]}, "run_times": {"this_property": ["HSE06 single point (12 atoms, 25 k-points): 11 s on 16 vCPUs (AMD EPYC).", "HSE06 DFPT permittivity and Born charges with their ground state (12 atoms, 25 k-points): 7.3 min on 32 vCPUs (AMD EPYC).", "r²SCAN DFPT permittivity and Born charges with their ground state (12 atoms, 25 k-points): 2.9 min on 4 vCPUs (Intel Xeon).", "r²SCAN DFPT permittivity and Born charges with their ground state (12 atoms, 100 k-points, further k-points of its own for the field's response): 45 s on 16 vCPUs (AMD EPYC).", "Together these used 4.3 vCPU-hours."]}}